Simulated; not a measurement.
{"fragment": "C2H2", "formula": "C2H2", "face": "CoSi₂(110)", "about": "Part of a network of reactions for the thermal atomic layer deposition of CoSi2 on itself. The slab was cut from the crystal at rev-vdW-DF2's lattice (a = 5.349 Å), and is 7.6 Å thick, with its lowest 60% of atoms held and Co and Si outermost. In rev-vdW-DF2 its surface energy is 16% above that of the lowest face that was tried, (111), at chemical potentials midway between those of the film's equilibria with its two neighbouring solids. In rev-vdW-DF2's tests of this slab with Cl, CO and an adatom, a finer k-mesh than the energies' moved an energy of adsorption by up to 0.03 eV (1.8%), a wider cell (where the site was the same) by 0.02 eV (1.3%), and more held layers by 0.03 eV (1.8%), where the percentages are of those energies' mean size.", "method": "Plane-wave PAW DFT. rev-vdW-DF2 made the structures and vibrations, from starts that learned potentials proposed, and r²SCAN+rVV10, optB88-vdW and RPBE are single points on those structures. optB88-vdW is close kin to rev-vdW-DF2, so their agreement shows little, and RPBE has no dispersion, so it binds large fragments too weakly. A star marks what is adsorbed. Each fragment is alone in its cell on a clean face, where a film that grows is crowded and rough. Energies are electronic, with no zero-point energy unless they say so. The slab is Co30Si60, with its lowest 54 atoms held, in a cell of 1.21 nm² by 22.5 Å, with a dipole correction. Its k-mesh is 2×2 shifted for structures and 3×3 shifted for energies, which are extrapolated from a Gaussian smearing of 0.2 eV. Each energy had a search for lower electronic states. rev-vdW-DF2's also tested for a magnet, and the other methods have spin only where it found one. Free molecules and solids were relaxed in rev-vdW-DF2 too, in cells and meshes of their own, and each method has one cutoff for them and the slab. Atoms count as bonded within 1.22 times the sum of their covalent radii plus 0.1 Å, and hollows of different stacking aren't told apart. Wavenumbers are with the slab held still, so by the reduced mass the stretch of a bond to one of its atoms is too low, by up to about half where that atom is much the lighter.", "search": "The learned potential PET-MAD relaxed 40 starts, which were made by docking it at random sites. It then tried 16 changes to the lowest. Another learned potential relaxed 96 more starts. DFT relaxed 2 of the proposed structures.", "known_errors": ["Against 9 binding energies of H, O and small molecules on Ru, Rh and Ir, derived from measurements, the mean absolute error was 0.33 eV (29% of the mean size) in rev-vdW-DF2, 0.49 (43%) in r²SCAN+rVV10, 0.33 (29%) in optB88-vdW and 0.29 (25%) in RPBE. In rev-vdW-DF2, all of them were too strong. RPBE's error is mostly that of NH₃ and two alkanes, which it binds too weakly or not at all. In rev-vdW-DF2, 7 differences between them of over 0.2 eV (0.61 on average) were 25% off, and 100% had the right sign. So rev-vdW-DF2 missed our pass mark (0.2 eV and 25%, with differences under 50% off and 85% right in sign). Trends between faces are barely tested. No measured case had a halogen, a precursor or a large ligand, or was on Mo or a compound.", "A random 75 early fragments were searched again, about three times as hard and from another seed. In rev-vdW-DF2 that found a state over 0.1 eV lower (3% of a mean formation energy) in 6 of them, by at most 0.8 eV. The larger ones among them had had about 50 to 65 starts on PET-MAD, where later ones have 112."], "adsorption_energy_eV": {"reaction": "C2H2(g) → C2H2*", "rev-vdW-DF2": -2.65, "r²SCAN+rVV10": -3.03, "optB88-vdW": -2.56, "RPBE": -2.01, "range": "1.02 eV, 40% of their mean size (0.47 eV without RPBE)", "signs": "agree"}, "formation_energy_eV": {"reaction": "2 CH4(g) → C2H2* + 3 H2(g)", "rev-vdW-DF2": 1.85, "r²SCAN+rVV10": 1.88, "optB88-vdW": 1.87, "RPBE": 2.53, "range": "0.68 eV, 33% of their mean size (0.03 eV without RPBE)", "signs": "agree"}, "desorption": {"about": "Whole, by detailed balance with an ideal gas, assuming that every collision sticks with no barrier, on 15 sites a nm². It may react sooner. The adsorbate's atoms vibrate harmonically on a rigid slab, with imaginary modes and those under 50 cm⁻¹ raised to that, which understates the entropy of what is loosely bound.", "°C": [200, 300, 400], "rev-vdW-DF2_zero_point_change_on_adsorbing_eV": 0.12, "free_energy_of_adsorption_at_10_Pa_eV": {"rev-vdW-DF2": [-1.34, -1.08, -0.82], "r²SCAN+rVV10": [-1.72, -1.45, -1.19], "optB88-vdW": [-1.25, -0.98, -0.72], "RPBE": [-0.7, -0.43, -0.17]}, "log10_rate_constant_per_s": {"rev-vdW-DF2": [-10.1, -5.3, -2.0], "r²SCAN+rVV10": [-14.1, -8.6, -4.8], "optB88-vdW": [-9.1, -4.5, -1.3], "RPBE": [-3.3, 0.3, 2.8], "range": [10.8, 8.9, 7.6], "range_without_RPBE": [5.0, 4.1, 3.5]}}, "in_rev-vdW-DF2": {"bonded": "C to 1 Co and 1 Si (×2)", "bonds_to_the_slab_Å": {"C1–Si(s)": [1.88], "C1–Co(s)": [2.07], "C3–Si(s)": [1.88], "C3–Co(s)": [2.07]}, "own_bonds_Å": {"C1–H2": 1.1, "C1–C3": 1.41, "C3–H4": 1.1}, "bader_charge_e": -1.5, "bader_charges_e": {"C1": -0.8, "H2": 0.05, "C3": -0.8, "H4": 0.05}, "work_function_eV": {"clean": 5.09, "with_it": 4.86}, "d_band_centre_of_the_bonded_atoms_when_clean_eV": -1.17, "largest_move_of_a_slab_atom_Å": 0.13, "wavenumbers_cm-1": "238 367 396 487 617 740 905 1096 1237 1266 2974 2993", "poses_and_their_eV_above_it_on_the_structures_mesh": [["C to 1 Co and 1 Si (×2)", 0.0], ["C to 1 Co and 1 Si (×2)", 0.06]], "structure_Å": "C1 0.00 0.00 1.47; H2 0.15 0.57 2.40; C3 0.47 -1.33 1.47; H4 0.95 -1.67 2.40; Co(s) 1.50 -0.21 0.06; Si(s) -0.53 1.10 0.04; Si(s) 0.75 -2.52 0.04"}, "run_times": ["a search for a fragment's poses with the learned potential PET-MAD (94 atoms): 253 s on 16 vCPUs (Intel Xeon).", "relaxations with a learned potential, and not DFT (94 atoms): 14 s on one shared H100.", "rev-vdW-DF2 relaxation of a slab, 3 runs (90 to 94 atoms): 25 to 349 s each on 16 vCPUs (AMD EPYC, Intel Xeon).", "rev-vdW-DF2 single point on a slab, with a search for lower electronic states, 3 runs (90 to 94 atoms): 28 to 805 s each on 16 vCPUs (AMD EPYC, Intel Xeon).", "r²SCAN+rVV10 single point on a slab, with a search for lower electronic states, 2 runs (90 to 94 atoms): 234 to 266 s each on 16 vCPUs (Intel Xeon).", "optB88-vdW single point on a slab, with a search for lower electronic states, 2 runs (90 to 94 atoms): 46 to 115 s each on 16 vCPUs (Intel Xeon).", "RPBE single point on a slab, with a search for lower electronic states, 2 runs (90 to 94 atoms): 50 to 53 s each on 16 vCPUs (AMD EPYC, Intel Xeon).", "rev-vdW-DF2 force constants of an adsorbate by finite differences in the DFT code (94 atoms): 374 s on 16 vCPUs (AMD EPYC)."]}